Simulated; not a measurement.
{"series": "on bare W(110): MoL₆ dissociates at its bond to L", "what_changes": "the ligand L", "about": "These values are gathered from the members' own records, and the series may have further members that aren't given here. A pair of members is compared in the methods that have both. The methods disagree on it if two put it in opposite orders, each by more than any stated margin, and it's otherwise too close to tell if one is within that margin. Signs are counted likewise. A percentage is null where the mean size is within the margin. Agreement between methods doesn't show that they're right.", "quantities": [{"quantity": "the largest rise on the whole way from the reactants to the products, any desorption included, in eV", "methods_and_checks": ["Plane-wave PAW DFT on slabs in the DFT code, with no zero-point terms. A learned potential proposed the structures, r²SCAN+rVV10 converged them, and any other method is a single point on those. This sort of step missed our check against measurements. Against 10 barriers from the gas to the dissociation of H₂, CH₄ and NH₃ on elemental metals, derived from experiments, r²SCAN+rVV10 was off by 0.34 eV on average (55% of their mean size), and too low in 9. Of 24 differences over 0.3 eV between those cases, r²SCAN+rVV10 had the right sign in 24, and was off by 0.26 eV (35%) on average. Most of the references are for a rigid face, where ours relaxes. That of H₂ on Ru is on the way in from the gas, where ours is a later saddle. No precursor was checked. RPBE has no dispersion term, so can put a state that dispersion binds, as it does a large adsorbed molecule, far too high. The methods' agreement is therefore also counted without it."], "members": [{"member": "CO", "note": "Its own record lists a doubt.", "r²SCAN+rVV10": 0.05, "rev-vdW-DF2": 0.0, "RPBE": 0.0}, {"member": "F", "note": "No saddle was found. Its own record lists a doubt. Its path starts with one bond already parted, for which no saddle was located.", "r²SCAN+rVV10": 0.0}]}, {"quantity": "the reaction energy, in eV", "methods_and_checks": ["Plane-wave PAW DFT on slabs in the DFT code, with no zero-point terms. A learned potential proposed the structures, r²SCAN+rVV10 converged them, and any other method is a single point on those. This sort of step missed our check against measurements. Against 10 barriers from the gas to the dissociation of H₂, CH₄ and NH₃ on elemental metals, derived from experiments, r²SCAN+rVV10 was off by 0.34 eV on average (55% of their mean size), and too low in 9. Of 24 differences over 0.3 eV between those cases, r²SCAN+rVV10 had the right sign in 24, and was off by 0.26 eV (35%) on average. Most of the references are for a rigid face, where ours relaxes. That of H₂ on Ru is on the way in from the gas, where ours is a later saddle. No precursor was checked. RPBE has no dispersion term, so can put a state that dispersion binds, as it does a large adsorbed molecule, far too high. The methods' agreement is therefore also counted without it."], "members": [{"member": "CO", "note": "Its own record lists a doubt.", "r²SCAN+rVV10": -5.99, "rev-vdW-DF2": -5.12, "RPBE": -2.56}, {"member": "F", "note": "Its own record lists a doubt.", "r²SCAN+rVV10": -5.34, "rev-vdW-DF2": -4.47, "RPBE": -2.97}], "agreement": {"margin": 0.03, "all methods but RPBE": {"on_each_member's_sign": {"agree": 2, "disagree": 0}, "on_each_pair's_order": {"agree": 1, "disagree": 0}}, "all methods": {"on_each_member's_sign": {"agree": 2, "disagree": 0}, "on_each_pair's_order": {"agree": 0, "disagree": 1}}, "rev-vdW-DF2 against r²SCAN+rVV10": {"on_each_member's_sign": {"agree": 2, "disagree": 0}, "on_each_pair's_order": {"agree": 1, "disagree": 0}, "mean_difference": 0.87, "mean_absolute_difference_as_percent_of_the_mean_size": 15.4, "mean_absolute_difference_in_changes_between_members_as_percent_of_their_mean_size": 0.0}, "RPBE against r²SCAN+rVV10": {"on_each_member's_sign": {"agree": 2, "disagree": 0}, "on_each_pair's_order": {"agree": 0, "disagree": 1}, "mean_difference": 2.9, "mean_absolute_difference_as_percent_of_the_mean_size": 51.2, "mean_absolute_difference_in_changes_between_members_as_percent_of_their_mean_size": 163.1}}}]}